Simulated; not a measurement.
{"formula": "C16H9ClO4", "space_group": "P-1", "property": "electric field gradients and quadrupole couplings", "method": {"name": "r²SCAN+rVV10", "program": "dft", "known_error": "In our tests on 74 crystals, 83 quadrupole couplings of various elements lay typically 10% from the measured ones, and within 25% four times in five, though small ones can be far off."}, "notes": ["The gradients are for atoms at rest. Vzz is the tensor's principal value of largest size. A coupling is the size of eQVzz/h, for the isotope's tabulated quadrupole moment Q (Stone, IAEA, INDC(NDS)-0833, 2021). A site's number counts its element's sites in the structure's order.", "Our tests had no ²H. Where water or a CH₃, NH₃ or NH₄ group turns, a measured coupling is an average, and can be far smaller.", "The remaining notes are on the crystal's structure and ground state.", "In a crystal of molecules, the gap in r²SCAN+rVV10 was typically 35 to 45% narrower than by G₀W₀ in our tests."], "caution": "Some of these results are doubtful; see the notes after them.", "structure": {"cell": {"a": 6.632, "b": 6.973, "c": 13.939, "alpha": 92.87, "beta": 93.61, "gamma": 108.43}, "sites": [["C", "2i", 0.0733, 0.1365, 0.3711], ["C", "2i", 0.0837, 0.2279, 0.4659], ["C", "2i", 0.0817, 0.4078, 0.6493], ["C", "2i", 0.1062, 0.7638, 0.4982], ["C", "2i", 0.1094, 0.6772, 0.4068], ["C", "2i", 0.1161, 0.9334, 0.6819], ["C", "2i", 0.1978, 0.9691, 0.8511], ["C", "2i", 0.2025, 0.3078, 0.921], ["C", "2i", 0.2299, 0.1195, 0.9334], ["C", "2i", 0.2278, 0.4457, -0.0009], ["C", "2i", 0.2743, 0.31, 0.525], ["C", "2i", 0.2734, 0.4013, 0.6153], ["C", "2i", 0.285, 0.0719, 0.0255], ["C", "2i", 0.2799, 0.3939, 0.0901], ["C", "2i", 0.3108, 0.2089, 0.1046], ["C", "2i", 0.3134, 0.9242, 0.6454], ["H", "2i", 0.0817, 0.4817, 0.7196], ["H", "2i", 0.1624, 0.3472, 0.85], ["H", "2i", 0.2161, 0.1194, 0.3428], ["H", "2i", 0.2094, 0.592, 0.9885], ["H", "2i", 0.2601, 0.6766, 0.3813], ["H", "2i", 0.3071, 0.9266, 0.0353], ["H", "2i", 0.357, 0.1729, 0.1756], ["H", "2i", 0.4209, 0.3011, 0.4978], ["H", "2i", 0.421, 0.4675, 0.6603], ["O", "2i", 0.1332, 0.0411, 0.7687], ["O", "2i", 0.2173, 0.803, 0.8526], ["O", "2i", 0.2963, 0.8408, 0.5527], ["O", "2i", 0.4889, 0.9856, 0.6885], ["Cl", "2i", 0.3114, 0.5703, 0.1867]], "relaxed_in": "r²SCAN+rVV10", "starting_structure": "a measured one from the Crystallography Open Database"}, "values": {"sites": {"C1": {"Vzz_1e21_V_per_m2": 3.56, "asymmetry": 0.15}, "C2": {"Vzz_1e21_V_per_m2": 2.04, "asymmetry": 0.34}, "C3": {"Vzz_1e21_V_per_m2": 3.21, "asymmetry": 0.06}, "C4": {"Vzz_1e21_V_per_m2": -3.78, "asymmetry": 0.49}, "C5": {"Vzz_1e21_V_per_m2": 2.44, "asymmetry": 0.31}, "C6": {"Vzz_1e21_V_per_m2": 2.93, "asymmetry": 0.89}, "C7": {"Vzz_1e21_V_per_m2": -3.85, "asymmetry": 0.58}, "C8": {"Vzz_1e21_V_per_m2": 3.41, "asymmetry": 0.12}, "C9": {"Vzz_1e21_V_per_m2": 1.74, "asymmetry": 0.97}, "C10": {"Vzz_1e21_V_per_m2": 2.69, "asymmetry": 0.28}, "C11": {"Vzz_1e21_V_per_m2": 2.91, "asymmetry": 0.27}, "C12": {"Vzz_1e21_V_per_m2": 2.81, "asymmetry": 0.06}, "C13": {"Vzz_1e21_V_per_m2": 3.3, "asymmetry": 0.05}, "C14": {"Vzz_1e21_V_per_m2": -3.81, "asymmetry": 0.47}, "C15": {"Vzz_1e21_V_per_m2": 2.56, "asymmetry": 0.27}, "C16": {"Vzz_1e21_V_per_m2": -3.44, "asymmetry": 0.34}, "H1": {"Vzz_1e21_V_per_m2": 2.81, "asymmetry": 0.05, "isotope": "2H", "quadrupole_coupling_size_MHz": 0.194, "highest_NQR_line_MHz": 0.148}, "H2": {"Vzz_1e21_V_per_m2": 2.91, "asymmetry": 0.05, "isotope": "2H", "quadrupole_coupling_size_MHz": 0.201, "highest_NQR_line_MHz": 0.153}, "H3": {"Vzz_1e21_V_per_m2": 2.68, "asymmetry": 0.05, "isotope": "2H", "quadrupole_coupling_size_MHz": 0.185, "highest_NQR_line_MHz": 0.141}, "H4": {"Vzz_1e21_V_per_m2": 2.86, "asymmetry": 0.06, "isotope": "2H", "quadrupole_coupling_size_MHz": 0.197, "highest_NQR_line_MHz": 0.151}, "H5": {"Vzz_1e21_V_per_m2": 2.9, "asymmetry": 0.07, "isotope": "2H", "quadrupole_coupling_size_MHz": 0.201, "highest_NQR_line_MHz": 0.154}, "H6": {"Vzz_1e21_V_per_m2": 2.88, "asymmetry": 0.04, "isotope": "2H", "quadrupole_coupling_size_MHz": 0.199, "highest_NQR_line_MHz": 0.151}, "H7": {"Vzz_1e21_V_per_m2": 2.83, "asymmetry": 0.07, "isotope": "2H", "quadrupole_coupling_size_MHz": 0.195, "highest_NQR_line_MHz": 0.15}, "H8": {"Vzz_1e21_V_per_m2": 2.81, "asymmetry": 0.07, "isotope": "2H", "quadrupole_coupling_size_MHz": 0.194, "highest_NQR_line_MHz": 0.149}, "H9": {"Vzz_1e21_V_per_m2": 2.86, "asymmetry": 0.07, "isotope": "2H", "quadrupole_coupling_size_MHz": 0.198, "highest_NQR_line_MHz": 0.152}, "O1": {"Vzz_1e21_V_per_m2": 16.8, "asymmetry": 0.47, "isotope": "17O", "quadrupole_coupling_size_MHz": 10.4, "highest_NQR_line_MHz": 2.99}, "O2": {"Vzz_1e21_V_per_m2": -14.3, "asymmetry": 0.04, "isotope": "17O", "quadrupole_coupling_size_MHz": 8.86, "highest_NQR_line_MHz": 2.66}, "O3": {"Vzz_1e21_V_per_m2": 15.3, "asymmetry": 0.12, "isotope": "17O", "quadrupole_coupling_size_MHz": 9.45, "highest_NQR_line_MHz": 2.83}, "O4": {"Vzz_1e21_V_per_m2": -14.1, "asymmetry": 0.14, "isotope": "17O", "quadrupole_coupling_size_MHz": 8.71, "highest_NQR_line_MHz": 2.6}, "Cl": {"Vzz_1e21_V_per_m2": 34.2, "asymmetry": 0.12, "Vzz_axis": "towards a neighbouring C", "isotope": "35Cl", "quadrupole_coupling_size_MHz": 67.6, "highest_NQR_line_MHz": 33.9}}}, "ground_state": {"method": "r²SCAN+rVV10", "program": "dft", "energy_above_hull_meV_per_atom": 265, "magnetic_order": "none"}, "notes_on_the_results": {"notes": ["By Löwdin's projections, Cl's p orbital along the axis of Vzz holds 1.27 electrons, and the two across it 1.93 each on average. These counts move charge from anions to cations, so they compare only between sites with like neighbours, and to about 0.03 electron. In our tests such counts followed large changes of a gradient, but not always those of about 10%.", "Where the asymmetry is near 1, Vzz's sign and axis say little.", "The remaining notes are on the crystal's structure and ground state.", "Its volume ends 7% smaller than in the measured structure from which it began. The calculation leaves out thermal and zero-point expansion."]}, "run_times": {"this_property": ["r²SCAN+rVV10 single point with electric field gradients (60 atoms, 72 k-points): 35 s on 16 vCPUs (Intel Xeon).", "r²SCAN+rVV10 single point (60 atoms, 72 k-points): 55 s on 16 vCPUs (Intel Xeon).", "Together these used 24 vCPU-minutes."]}}